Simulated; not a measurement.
{"formula": "W4SiB", "space_group": "P4/mcc", "property": "relaxed structure and formation energy", "method": {"name": "r²SCAN", "program": "our DFT code", "known_error": "On alloys and other crystals with few anions or none in our tests, it missed measured formation enthalpies by 0.05 eV per atom and volumes by 1.5% on average. Its competing phases and elements may have used any of our builds. Put on one zero, their energies agreed within 0.13 meV per atom in nine of ten, but about one magnetic run in fifty ended in another state."}, "notes": ["A learned potential took the relaxation's first steps, and DFT finished it. No distortion of lower symmetry was looked for, except any that an order of spins or orbitals brings, so the crystal may be unstable against one.", "The values with spin–orbit coupling rest on a further run, with no atom moved. All the others leave it out. In our tests on six compounds, our DFT code and VASP differed by 0.01 eV per atom on average in the coupling's effect on the formation energy.", "The hull is built from a list of measured and predicted phases of these elements, in the same method. Most of those were relaxed by a learned potential and then loosely by DFT, which in a few left the potential's cell as it was.", "In our tests the cohesive energies of 22 transition metals missed by 0.4 eV per atom on average, and a compound carries its elements' errors in proportion.", "The states at the Fermi level are averaged over about 0.1 eV.", "The formation energy is relative to bcc W, diamond Si and α-rhombohedral B.", "Our list of phases has no other structure of this formula, so none was compared."], "structure": {"cell": {"a": 5.75, "c": 4.835}, "sites": [["W", "8m", 0.1782, 0.3464, 0], ["Si", "2a", 0, 0, 0.25], ["B", "2c", 0.5, 0.5, 0.25]], "relaxed_in": "r²SCAN", "before_relaxation": {"source": "a calculated one from the Alexandria database", "space_group": "P4/mcc", "cell": {"a": 5.789, "c": 4.865}, "sites": [["W", "8m", 0.1782, 0.3467, 0], ["Si", "2a", 0, 0, 0.25], ["B", "2c", 0.5, 0.5, 0.25]]}}, "values": {"formation_energy_eV_per_atom": -0.181, "energy_above_hull_meV_per_atom": 40, "cohesive_energy_eV_per_atom": 7.3, "band_gap_eV": 0.0, "states_at_fermi_level_per_eV_per_atom": 0.48, "unenhanced_sommerfeld_coefficient_mJ_per_K2_per_mol_of_atoms": 1.12, "density_g_per_cm3": 16.08, "volume_Å3_per_atom": 13.32, "magnetic_order": "none", "formation_energy_with_spin_orbit_eV_per_atom": -0.167, "band_gap_with_spin_orbit_eV": 0.0, "states_at_fermi_level_with_spin_orbit_per_eV_per_atom": 0.5, "dimensions_of_bonding": 3, "is_polar": false, "nearest_neighbours_Å": {"W–B": 2.38, "Si–Si": 2.42}, "neighbours": {"W": "2 B at 2.38 Å, 2 Si at 2.54 Å and 11 W at 2.71 to 3.17 Å", "Si": "2 Si at 2.42 Å and 8 W at 2.54 Å", "B": "8 W at 2.38 Å and 2 B at 2.42 Å"}, "lowest_mixture_of_other_formulas": [{"formula": "W5SiB2", "space_group": "I4/mcm", "share_of_atoms": 0.667, "formation_energy_eV_per_atom": -0.272, "structure_is_by_analogy": true}, {"formula": "W2Si", "space_group": "Fddd", "share_of_atoms": 0.25, "formation_energy_eV_per_atom": -0.158, "structure_is_from": "OQMD"}, {"formula": "W", "share_of_atoms": 0.083}], "energy_above_that_mixture_meV_per_atom": 40}, "notes_on_the_results": {"notes": ["The relaxed crystal is itself among the listed phases, one from Alexandria.", "No lower state came from starting with parallel spins."]}, "run_times": {"relaxation_and_ground_state": ["The learned potential PET-MAD, first guess at the structure, which DFT may not use (12 atoms): 21 s on 4 vCPUs (AMD EPYC).", "Our DFT code, r²SCAN single point, 5 runs (12 atoms): from 9 s (180 k-points, light settings) to 17 s (504 k-points) on 4 vCPUs (AMD EPYC), summing to 61 s.", "Our DFT code, r²SCAN relaxation, 2 runs (12 atoms): 9 s (250 k-points, 5 steps) and 10 s (504 k-points, 4 steps) on 16 vCPUs (AMD EPYC).", "Our DFT code, r²SCAN single point with band energies (12 atoms, 288 k-points, bands at 153 k-points): 11 s on 16 vCPUs (AMD EPYC).", "Our DFT code, r²SCAN single point with density of states (12 atoms, 108 k-points, 864-point k-mesh for the density of states): 16 s on 4 vCPUs (AMD EPYC).", "Our DFT code, r²SCAN+SOC single point with density of states (12 atoms, 108 k-points, 864-point k-mesh for the density of states): 18 s on 16 vCPUs (AMD EPYC).", "Together these used 19 vCPU-minutes."]}}